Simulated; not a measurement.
{"series": "dissociative adsorption, as the site changes (reaction: AsH₃(g) → AsH₂* + H*; crystal: Si; face: (110); cover of the other sites: H)", "what_changes": "the site", "about": "These values are gathered from the members' own records, and the series may have further members that aren't given here. A pair of members is compared in the methods that have both. The methods disagree on it if two put it in opposite orders, each by more than any stated margin, and it's otherwise too close to tell if one is within that margin. Signs are counted likewise. A percentage is null where the mean size is within the margin. Agreement between methods doesn't show that they're right.", "quantities": [{"quantity": "the adsorption energy, in eV", "methods_and_checks": [{"for": ["at two bonded surface atoms (bare Si and bare Si)"], "about": "Plane-wave PAW DFT on slabs in the DFT code, with no zero-point terms. A learned potential proposed the structures, r²SCAN+rVV10 converged them, and any other method is a single point on those. This sort of step missed our check against measurements. Against 3 measured activation energies of hydrides' and HCl's sticking on Si(001) and Ge(001), with zero-point terms added and the lowest of our mechanisms for each, r²SCAN+rVV10 was off by 0.33 eV on average (98% of their mean size), and too low in each. On the same structures the error was 0.26 eV (77%) in HSE06-D3(BJ), 0.21 eV (62%) in rev-vdW-DF2, 0.19 eV (57%) in RPBE. An apparent activation energy of sticking is only a rough measure of the saddle's energy from the gas. RPBE has no dispersion term, so can put a state that dispersion binds, as it does a large adsorbed molecule, far too high. The methods' agreement is therefore also counted without it. A value “on a cluster” is a hybrid's on the slab, corrected to the named method on a cluster that is cut from it, and so isn't independent of that hybrid's."}, {"for": ["at two top atoms that face each other across a trough (bare Si and bare Si)"], "about": "Plane-wave PAW DFT on slabs in the DFT code, with no zero-point terms. A learned potential proposed the structures, r²SCAN+rVV10 converged them, and any other method is a single point on those. This sort of step missed our check against measurements. Against 3 measured activation energies of hydrides' and HCl's sticking on Si(001) and Ge(001), with zero-point terms added and the lowest of our mechanisms for each, r²SCAN+rVV10 was off by 0.33 eV on average (98% of their mean size), and too low in each. On the same structures the error was 0.26 eV (77%) in HSE06-D3(BJ), 0.21 eV (62%) in rev-vdW-DF2, 0.19 eV (57%) in RPBE. An apparent activation energy of sticking is only a rough measure of the saddle's energy from the gas. RPBE has no dispersion term, so can put a state that dispersion binds, as it does a large adsorbed molecule, far too high. The methods' agreement is therefore also counted without it."}], "members": [{"member": "at two bonded surface atoms (bare Si and bare Si)", "r²SCAN+rVV10": -0.83, "CCSD(T) on a cluster": -0.83, "HSE06-D3(BJ)": -1.01, "rev-vdW-DF2": -0.68, "RPBE": -0.19, "ωB97M-V on a cluster": -0.88}, {"member": "at two top atoms that face each other across a trough (bare Si and bare Si)", "r²SCAN+rVV10": -0.68, "HSE06-D3(BJ)": -0.93, "rev-vdW-DF2": -0.75, "RPBE": -0.21, "ωB97M-V": -0.98}], "agreement": {"margin": 0.03, "all methods but CCSD(T) on a cluster and RPBE and ωB97M-V on a cluster": {"on_each_member's_sign": {"agree": 2, "disagree": 0}, "on_each_pair's_order": {"agree": 0, "disagree": 1}}, "all methods": {"on_each_member's_sign": {"agree": 2, "disagree": 0}, "on_each_pair's_order": {"agree": 0, "disagree": 1}}, "HSE06-D3(BJ) against r²SCAN+rVV10": {"on_each_member's_sign": {"agree": 2, "disagree": 0}, "on_each_pair's_order": {"agree": 1, "disagree": 0}, "mean_difference": -0.215, "mean_absolute_difference_as_percent_of_the_mean_size": 28.5, "mean_absolute_difference_in_changes_between_members_as_percent_of_their_mean_size": 46.7}, "rev-vdW-DF2 against r²SCAN+rVV10": {"on_each_member's_sign": {"agree": 2, "disagree": 0}, "on_each_pair's_order": {"agree": 0, "disagree": 1}, "mean_difference": 0.04, "mean_absolute_difference_as_percent_of_the_mean_size": 14.6, "mean_absolute_difference_in_changes_between_members_as_percent_of_their_mean_size": 146.7}, "RPBE against r²SCAN+rVV10": {"on_each_member's_sign": {"agree": 2, "disagree": 0}, "on_each_pair's_order": {"agree": 0, "disagree": 0, "too_close_to_tell": 1}, "mean_difference": 0.555, "mean_absolute_difference_as_percent_of_the_mean_size": 73.5, "mean_absolute_difference_in_changes_between_members_as_percent_of_their_mean_size": 113.3}}}, {"quantity": "the reaction energy, in eV", "methods_and_checks": [{"for": ["at two bonded surface atoms (bare Si and bare Si)"], "about": "Plane-wave PAW DFT on slabs in the DFT code, with no zero-point terms. A learned potential proposed the structures, r²SCAN+rVV10 converged them, and any other method is a single point on those. This sort of step missed our check against measurements. Against 3 measured activation energies of hydrides' and HCl's sticking on Si(001) and Ge(001), with zero-point terms added and the lowest of our mechanisms for each, r²SCAN+rVV10 was off by 0.33 eV on average (98% of their mean size), and too low in each. On the same structures the error was 0.26 eV (77%) in HSE06-D3(BJ), 0.21 eV (62%) in rev-vdW-DF2, 0.19 eV (57%) in RPBE. An apparent activation energy of sticking is only a rough measure of the saddle's energy from the gas. RPBE has no dispersion term, so can put a state that dispersion binds, as it does a large adsorbed molecule, far too high. The methods' agreement is therefore also counted without it. A value “on a cluster” is a hybrid's on the slab, corrected to the named method on a cluster that is cut from it, and so isn't independent of that hybrid's."}, {"for": ["at two top atoms that face each other across a trough (bare Si and bare Si)"], "about": "Plane-wave PAW DFT on slabs in the DFT code, with no zero-point terms. A learned potential proposed the structures, r²SCAN+rVV10 converged them, and any other method is a single point on those. This sort of step missed our check against measurements. Against 3 measured activation energies of hydrides' and HCl's sticking on Si(001) and Ge(001), with zero-point terms added and the lowest of our mechanisms for each, r²SCAN+rVV10 was off by 0.33 eV on average (98% of their mean size), and too low in each. On the same structures the error was 0.26 eV (77%) in HSE06-D3(BJ), 0.21 eV (62%) in rev-vdW-DF2, 0.19 eV (57%) in RPBE. An apparent activation energy of sticking is only a rough measure of the saddle's energy from the gas. RPBE has no dispersion term, so can put a state that dispersion binds, as it does a large adsorbed molecule, far too high. The methods' agreement is therefore also counted without it."}], "members": [{"member": "at two bonded surface atoms (bare Si and bare Si)", "r²SCAN+rVV10": -2.64, "HSE06-D3(BJ)": -2.73, "rev-vdW-DF2": -2.4, "RPBE": -1.91}, {"member": "at two top atoms that face each other across a trough (bare Si and bare Si)", "r²SCAN+rVV10": -2.64, "HSE06-D3(BJ)": -2.81, "rev-vdW-DF2": -2.61, "RPBE": -2.09, "ωB97M-V": -3.03}], "agreement": {"margin": 0.03, "all methods but RPBE": {"on_each_member's_sign": {"agree": 2, "disagree": 0}, "on_each_pair's_order": {"agree": 0, "disagree": 0, "too_close_to_tell": 1}}, "all methods": {"on_each_member's_sign": {"agree": 2, "disagree": 0}, "on_each_pair's_order": {"agree": 0, "disagree": 0, "too_close_to_tell": 1}}, "HSE06-D3(BJ) against r²SCAN+rVV10": {"on_each_member's_sign": {"agree": 2, "disagree": 0}, "on_each_pair's_order": {"agree": 0, "disagree": 0, "too_close_to_tell": 1}, "mean_difference": -0.13, "mean_absolute_difference_as_percent_of_the_mean_size": 4.9, "mean_absolute_difference_in_changes_between_members_as_percent_of_their_mean_size": null}, "rev-vdW-DF2 against r²SCAN+rVV10": {"on_each_member's_sign": {"agree": 2, "disagree": 0}, "on_each_pair's_order": {"agree": 0, "disagree": 0, "too_close_to_tell": 1}, "mean_difference": 0.135, "mean_absolute_difference_as_percent_of_the_mean_size": 5.1, "mean_absolute_difference_in_changes_between_members_as_percent_of_their_mean_size": null}, "RPBE against r²SCAN+rVV10": {"on_each_member's_sign": {"agree": 2, "disagree": 0}, "on_each_pair's_order": {"agree": 0, "disagree": 0, "too_close_to_tell": 1}, "mean_difference": 0.64, "mean_absolute_difference_as_percent_of_the_mean_size": 24.2, "mean_absolute_difference_in_changes_between_members_as_percent_of_their_mean_size": null}}}]}